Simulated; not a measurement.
{"formula": "Sc2Rh3Sn", "space_group": "P-3m1", "property": "electric field gradients and quadrupole couplings", "method": {"name": "r²SCAN", "program": "dft", "known_error": "In our tests on 74 crystals, none a known magnet or with a U, 83 quadrupole couplings lay typically 10% from the measured ones, but small ones can be far off, and in four salts with nearly degenerate d orbitals Fe's Mössbauer splittings were mostly 1.6 to 3 times too large."}, "notes": ["The gradients are for atoms at rest. Vzz is the tensor's principal value of largest size. A coupling is the size of eQVzz/h, for the isotope's tabulated quadrupole moment Q (Stone, IAEA, INDC(NDS)-0833, 2021). A site's number counts its element's sites in the structure's order.", "Spin–orbit coupling is left out, which can move the gradients at and beside Sn. In our tests it moved some heavy elements' by next to nothing, and Bi's in Bi₂Se₃ by over half.", "The gradients are those of the magnetic state, whose order, uneven filling of the orbitals or slight distortion can give a site a gradient or an asymmetry that the structure's symmetry forbids. Where it makes a site's atoms differ, the largest is given. An NQR line leaves out the hyperfine field of that order, which would split it."], "caution": "Some of these results are doubtful; see the notes after them.", "structure": {"cell": {"a": 4.528, "c": 11.119}, "sites": [["Sc", "1a", 0, 0, 0], ["Sc", "1b", 0, 0, 0.5], ["Sc", "2d", "1/3", "2/3", 0.1704], ["Rh", "2c", 0, 0, 0.2484], ["Rh", "2d", "1/3", "2/3", 0.4194], ["Rh", "2d", "1/3", "2/3", 0.9177], ["Sn", "2d", "1/3", "2/3", 0.6673]], "relaxed_in": "r²SCAN", "starting_structure": "a calculated one from the Alexandria database"}, "values": {"sites": {"Sc1": {"Vzz_1e21_V_per_m2": -0.23, "asymmetry": 0.0, "Vzz_axis": "along c (towards a neighbouring Rh)", "isotope": "45Sc", "quadrupole_coupling_size_MHz": 1.21, "highest_NQR_line_MHz": 0.258}, "Sc2": {"Vzz_1e21_V_per_m2": 1.11, "asymmetry": 0.0, "Vzz_axis": "along c (towards a neighbouring Rh)", "isotope": "45Sc", "quadrupole_coupling_size_MHz": 5.93, "highest_NQR_line_MHz": 1.27}, "Sc3": {"Vzz_1e21_V_per_m2": -0.1, "asymmetry": 0.0, "Vzz_axis": "along c (towards a neighbouring Rh)", "isotope": "45Sc", "quadrupole_coupling_size_MHz": 0.548, "highest_NQR_line_MHz": 0.117}, "Rh1": {"Vzz_1e21_V_per_m2": 2.36, "asymmetry": 0.0}, "Rh2": {"Vzz_1e21_V_per_m2": 0.96, "asymmetry": 0.0}, "Rh3": {"Vzz_1e21_V_per_m2": -2.8, "asymmetry": 0.0}, "Sn": {"Vzz_1e21_V_per_m2": -0.63, "asymmetry": 0.0}}}, "ground_state": {"method": "r²SCAN", "program": "dft", "energy_above_hull_meV_per_atom": 18, "magnetic_order": "ferromagnetic", "kind_of_order_is_decided_in_this_method": false}, "notes_on_the_results": {"notes": ["At Sc1, a coarser mesh of k-points changes the gradient by 6%.", "At Sc3, a coarser mesh of k-points changes the gradient by 17%.", "At Rh1, Rh2, Rh3 and Sn, a coarser mesh of k-points may change the gradient by up to a quarter, or by 0.04 × 10²¹ V/m² where it is small.", "The remaining notes are on the crystal's structure and ground state.", "The magnetic order is undecided, since the lowest states are too close to rank with confidence. DFT often gives a metal weak moments that the real one lacks, so this one's may not be real."]}, "run_times": {"this_property": ["r²SCAN single point with electric field gradients, 2 runs (12 atoms, spin-polarised): 19 s (605 k-points) and 23 s (1,125 k-points) on 16 vCPUs (AMD EPYC)."]}}